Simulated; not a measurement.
{"series": "O K edges: oxygen vacancies in amorphous In–Ga–Zn oxides in which Zn is 5/6 of the cations", "what_changes": "how much of the rest is Ga, in place of In, and the rate of cooling where the members' names differ in it", "about": "These values are gathered from the members' own records, and the series may have further members that aren't given here. A pair of members is compared in the methods that have both. The methods disagree on it if two put it in opposite orders, each by more than any stated margin, and it's otherwise too close to tell if one is within that margin. Signs are counted likewise. A percentage is null where the mean size is within the margin. Agreement between methods doesn't show that they're right.", "quantities": [{"quantity": "the mean over a film of the change from the perfect film in the edge of the most changed O within 4 Å at charge +2, in eV", "methods_and_checks": ["Plane-wave PAW DFT in VASP 6.6.1, with the potentials In_d, Ga_d_GW, Zn, O and H, at 450 eV, in a periodic amorphous cell of about 72 metal atoms, made self-consistent at the one k-point (¼, ¼, ¼). Each run begins with a rough one in PBEsol, which in a charged cell gives a BRMIX warning, as it starts from neutral atoms. Every run is a single point at a structure that r²SCAN relaxed in our DFT code, in a cell that a learned potential had quenched. A defect's structure is a minimum from a search about one site. It needn't be the lowest there, nor its charge the stable one. The cell has one defect for about 100 O, and a uniform background cancels any charge. Its O are matched to the perfect film's by the least movement, which also names any vacant site, and a distance from the defect is from the nearest of that site and its H. The O K edge is the absorption of X-rays by one O's 1s electron, in the dipole approximation, as the mean of three polarisations. The cell is made self-consistent, without spin, with a whole 1s electron or half of one taken from that O and from the cell, in the meta-GGA r²SCAN or LAK. With that density held, the empty levels are found at four special k-points. A line's energy is its level, plus the cost in total energy of the whole hole in the same functional, plus one constant for each method, which puts crystalline ZnO's highest peak at 537.6 eV, the median of seven published spectra, which span 1.1 eV. Lines are Gaussians, 1 eV wide at half height, and there are no vibrations or excitations of a second electron. Everything is for 528 to 548 eV. The edge is where the cross-section first reaches 0.25 Mb, the mean energy is weighted by it, and a peak is a maximum that stands out by 3% of the highest. An initial-state shift is the depth of r²SCAN's 1s level with no hole, less the mean in the perfect cell. For that, the levels of the half of the atoms that lie furthest from the defect are aligned with the perfect cell's. The O is the hydroxyl's, or at a vacancy the one within 4 Å whose level the vacancy changes most, up or down. It's compared with the O at the same site of the perfect film. A film's spectrum would be the mean over all its O. In, Ga and Zn count as bonded to O within 2.65, 2.35 and 2.5 Å, and to H within 2.45, 2.2 and 2.25, and H to O within 1.3. At three sites in r²SCAN with a whole hole, a 3×3×3 mesh in place of the four k-points changed the cross-section by 1% on average, and moved the edge and peaks by at most 0.1 eV, though a faint peak can come or go. No larger cell was tried, and no second code has repeated a spectrum. Six measured peaks of crystalline β-Ga₂O₃, In₂O₃ and Mg(OH)₂ were compared with our nearest ones. On the scale that we had fixed beforehand, from the highest peaks of ZnO and MgO, r²SCAN's with a whole hole were 1.0 eV off on average, or 30% of the peaks' spacing, which misses our bar of 15%. That matched different peaks of MgO, so after seeing the spectra we set the scale here on ZnO alone. On it the miss is 0.5 eV (15%) with a whole hole in either functional, which is no fresh test. Half a hole does as well on the oxides, but gives no separate first peak in the hydroxide. The heights weren't checked, and we found no measured spectrum of a film like these or of a defect. Sites with no such form, which can be most of them, give no value. Two sites that lead to one form count once, and a quantity is over those that have it in all its methods. The methods share their atoms, so they can agree on a difference that is only the sample's scatter."], "members": [{"member": "In:Ga:Zn = 1:0:5, cooled at 30 K/ps", "note": "Over 25 values, with a standard error of about 0.09. In 9, the form leaves a lasting rearrangement of the film. In 2, the form lies over another that a wider search found at its site. In 1, the form relaxes to another structure in HSE06.", "r²SCAN, whole hole": -0.13, "r²SCAN, half a hole": -0.2, "LAK, whole hole": -0.16}, {"member": "In:Ga:Zn = 0:1:5, cooled at 30 K/ps", "note": "Over 29 values, with a standard error of about 0.07. In 12, the form leaves a lasting rearrangement of the film. In 4, the form lies over another that a wider search found at its site.", "r²SCAN, whole hole": -0.22, "r²SCAN, half a hole": -0.25, "LAK, whole hole": -0.29}], "agreement": {"margin": 0.13, "all methods": {"on_each_member's_sign": {"agree": 1, "disagree": 0, "too_close_to_tell": 1}, "on_each_pair's_order": {"agree": 0, "disagree": 0, "too_close_to_tell": 1}}, "r²SCAN, half a hole against r²SCAN, whole hole": {"on_each_member's_sign": {"agree": 1, "disagree": 0, "too_close_to_tell": 1}, "on_each_pair's_order": {"agree": 0, "disagree": 0, "too_close_to_tell": 1}, "mean_difference": -0.05, "mean_absolute_difference_as_percent_of_the_mean_size": 28.6, "mean_absolute_difference_in_changes_between_members_as_percent_of_their_mean_size": null}, "LAK, whole hole against r²SCAN, whole hole": {"on_each_member's_sign": {"agree": 1, "disagree": 0, "too_close_to_tell": 1}, "on_each_pair's_order": {"agree": 0, "disagree": 0, "too_close_to_tell": 1}, "mean_difference": -0.05, "mean_absolute_difference_as_percent_of_the_mean_size": 28.6, "mean_absolute_difference_in_changes_between_members_as_percent_of_their_mean_size": null}}}, {"quantity": "the mean over a film of the change from the perfect film in the edge of the most changed O within 4 Å at charge 0, in eV", "methods_and_checks": ["Plane-wave PAW DFT in VASP 6.6.1, with the potentials In_d, Ga_d_GW, Zn, O and H, at 450 eV, in a periodic amorphous cell of about 72 metal atoms, made self-consistent at the one k-point (¼, ¼, ¼). Each run begins with a rough one in PBEsol, which in a charged cell gives a BRMIX warning, as it starts from neutral atoms. Every run is a single point at a structure that r²SCAN relaxed in our DFT code, in a cell that a learned potential had quenched. A defect's structure is a minimum from a search about one site. It needn't be the lowest there, nor its charge the stable one. The cell has one defect for about 100 O, and a uniform background cancels any charge. Its O are matched to the perfect film's by the least movement, which also names any vacant site, and a distance from the defect is from the nearest of that site and its H. The O K edge is the absorption of X-rays by one O's 1s electron, in the dipole approximation, as the mean of three polarisations. The cell is made self-consistent, without spin, with a whole 1s electron or half of one taken from that O and from the cell, in the meta-GGA r²SCAN or LAK. With that density held, the empty levels are found at four special k-points. A line's energy is its level, plus the cost in total energy of the whole hole in the same functional, plus one constant for each method, which puts crystalline ZnO's highest peak at 537.6 eV, the median of seven published spectra, which span 1.1 eV. Lines are Gaussians, 1 eV wide at half height, and there are no vibrations or excitations of a second electron. Everything is for 528 to 548 eV. The edge is where the cross-section first reaches 0.25 Mb, the mean energy is weighted by it, and a peak is a maximum that stands out by 3% of the highest. An initial-state shift is the depth of r²SCAN's 1s level with no hole, less the mean in the perfect cell. For that, the levels of the half of the atoms that lie furthest from the defect are aligned with the perfect cell's. The O is the hydroxyl's, or at a vacancy the one within 4 Å whose level the vacancy changes most, up or down. It's compared with the O at the same site of the perfect film. A film's spectrum would be the mean over all its O. In, Ga and Zn count as bonded to O within 2.65, 2.35 and 2.5 Å, and to H within 2.45, 2.2 and 2.25, and H to O within 1.3. At three sites in r²SCAN with a whole hole, a 3×3×3 mesh in place of the four k-points changed the cross-section by 1% on average, and moved the edge and peaks by at most 0.1 eV, though a faint peak can come or go. No larger cell was tried, and no second code has repeated a spectrum. Six measured peaks of crystalline β-Ga₂O₃, In₂O₃ and Mg(OH)₂ were compared with our nearest ones. On the scale that we had fixed beforehand, from the highest peaks of ZnO and MgO, r²SCAN's with a whole hole were 1.0 eV off on average, or 30% of the peaks' spacing, which misses our bar of 15%. That matched different peaks of MgO, so after seeing the spectra we set the scale here on ZnO alone. On it the miss is 0.5 eV (15%) with a whole hole in either functional, which is no fresh test. Half a hole does as well on the oxides, but gives no separate first peak in the hydroxide. The heights weren't checked, and we found no measured spectrum of a film like these or of a defect. Sites with no such form, which can be most of them, give no value. Two sites that lead to one form count once, and a quantity is over those that have it in all its methods. The methods share their atoms, so they can agree on a difference that is only the sample's scatter."], "members": [{"member": "In:Ga:Zn = 1:0:5, cooled at 30 K/ps", "note": "Over 24 values, with a standard error of about 0.07. In 10, the form is shallow in r²SCAN, and may ionise in a larger cell. In 3, the form leaves a lasting rearrangement of the film.", "r²SCAN, whole hole": -0.24, "r²SCAN, half a hole": -0.34, "LAK, whole hole": -0.26}, {"member": "In:Ga:Zn = 0:1:5, cooled at 30 K/ps", "note": "Over 28 values, with a standard error of about 0.03. In 2, the form leaves a lasting rearrangement of the film.", "r²SCAN, whole hole": -0.29, "r²SCAN, half a hole": -0.38, "LAK, whole hole": -0.28}], "agreement": {"margin": 0.1, "all methods": {"on_each_member's_sign": {"agree": 2, "disagree": 0}, "on_each_pair's_order": {"agree": 0, "disagree": 0, "too_close_to_tell": 1}}, "r²SCAN, half a hole against r²SCAN, whole hole": {"on_each_member's_sign": {"agree": 2, "disagree": 0}, "on_each_pair's_order": {"agree": 0, "disagree": 0, "too_close_to_tell": 1}, "mean_difference": -0.095, "mean_absolute_difference_as_percent_of_the_mean_size": 35.8, "mean_absolute_difference_in_changes_between_members_as_percent_of_their_mean_size": null}, "LAK, whole hole against r²SCAN, whole hole": {"on_each_member's_sign": {"agree": 2, "disagree": 0}, "on_each_pair's_order": {"agree": 0, "disagree": 0, "too_close_to_tell": 1}, "mean_difference": -0.005, "mean_absolute_difference_as_percent_of_the_mean_size": 5.7, "mean_absolute_difference_in_changes_between_members_as_percent_of_their_mean_size": null}}}, {"quantity": "the mean over a film of the change from the perfect film in the mean energy of the most changed O within 4 Å at charge +2, in eV", "methods_and_checks": ["Plane-wave PAW DFT in VASP 6.6.1, with the potentials In_d, Ga_d_GW, Zn, O and H, at 450 eV, in a periodic amorphous cell of about 72 metal atoms, made self-consistent at the one k-point (¼, ¼, ¼). Each run begins with a rough one in PBEsol, which in a charged cell gives a BRMIX warning, as it starts from neutral atoms. Every run is a single point at a structure that r²SCAN relaxed in our DFT code, in a cell that a learned potential had quenched. A defect's structure is a minimum from a search about one site. It needn't be the lowest there, nor its charge the stable one. The cell has one defect for about 100 O, and a uniform background cancels any charge. Its O are matched to the perfect film's by the least movement, which also names any vacant site, and a distance from the defect is from the nearest of that site and its H. The O K edge is the absorption of X-rays by one O's 1s electron, in the dipole approximation, as the mean of three polarisations. The cell is made self-consistent, without spin, with a whole 1s electron or half of one taken from that O and from the cell, in the meta-GGA r²SCAN or LAK. With that density held, the empty levels are found at four special k-points. A line's energy is its level, plus the cost in total energy of the whole hole in the same functional, plus one constant for each method, which puts crystalline ZnO's highest peak at 537.6 eV, the median of seven published spectra, which span 1.1 eV. Lines are Gaussians, 1 eV wide at half height, and there are no vibrations or excitations of a second electron. Everything is for 528 to 548 eV. The edge is where the cross-section first reaches 0.25 Mb, the mean energy is weighted by it, and a peak is a maximum that stands out by 3% of the highest. An initial-state shift is the depth of r²SCAN's 1s level with no hole, less the mean in the perfect cell. For that, the levels of the half of the atoms that lie furthest from the defect are aligned with the perfect cell's. The O is the hydroxyl's, or at a vacancy the one within 4 Å whose level the vacancy changes most, up or down. It's compared with the O at the same site of the perfect film. A film's spectrum would be the mean over all its O. In, Ga and Zn count as bonded to O within 2.65, 2.35 and 2.5 Å, and to H within 2.45, 2.2 and 2.25, and H to O within 1.3. At three sites in r²SCAN with a whole hole, a 3×3×3 mesh in place of the four k-points changed the cross-section by 1% on average, and moved the edge and peaks by at most 0.1 eV, though a faint peak can come or go. No larger cell was tried, and no second code has repeated a spectrum. Six measured peaks of crystalline β-Ga₂O₃, In₂O₃ and Mg(OH)₂ were compared with our nearest ones. On the scale that we had fixed beforehand, from the highest peaks of ZnO and MgO, r²SCAN's with a whole hole were 1.0 eV off on average, or 30% of the peaks' spacing, which misses our bar of 15%. That matched different peaks of MgO, so after seeing the spectra we set the scale here on ZnO alone. On it the miss is 0.5 eV (15%) with a whole hole in either functional, which is no fresh test. Half a hole does as well on the oxides, but gives no separate first peak in the hydroxide. The heights weren't checked, and we found no measured spectrum of a film like these or of a defect. Sites with no such form, which can be most of them, give no value. Two sites that lead to one form count once, and a quantity is over those that have it in all its methods. The methods share their atoms, so they can agree on a difference that is only the sample's scatter."], "members": [{"member": "In:Ga:Zn = 1:0:5, cooled at 30 K/ps", "note": "Over 25 values, with a standard error of about 0.05. In 9, the form leaves a lasting rearrangement of the film. In 2, the form lies over another that a wider search found at its site. In 1, the form relaxes to another structure in HSE06.", "r²SCAN, whole hole": -0.12, "r²SCAN, half a hole": -0.16, "LAK, whole hole": -0.13}, {"member": "In:Ga:Zn = 0:1:5, cooled at 30 K/ps", "note": "Over 29 values, with a standard error of about 0.04. In 12, the form leaves a lasting rearrangement of the film. In 4, the form lies over another that a wider search found at its site.", "r²SCAN, whole hole": 0.03, "r²SCAN, half a hole": -0.03, "LAK, whole hole": 0.01}], "agreement": {"margin": 0.08, "all methods": {"on_each_member's_sign": {"agree": 1, "disagree": 0, "too_close_to_tell": 1}, "on_each_pair's_order": {"agree": 1, "disagree": 0}}, "r²SCAN, half a hole against r²SCAN, whole hole": {"on_each_member's_sign": {"agree": 1, "disagree": 0, "too_close_to_tell": 1}, "on_each_pair's_order": {"agree": 1, "disagree": 0}, "mean_difference": -0.05, "mean_absolute_difference_as_percent_of_the_mean_size": null, "mean_absolute_difference_in_changes_between_members_as_percent_of_their_mean_size": 13.3}, "LAK, whole hole against r²SCAN, whole hole": {"on_each_member's_sign": {"agree": 1, "disagree": 0, "too_close_to_tell": 1}, "on_each_pair's_order": {"agree": 1, "disagree": 0}, "mean_difference": -0.015, "mean_absolute_difference_as_percent_of_the_mean_size": null, "mean_absolute_difference_in_changes_between_members_as_percent_of_their_mean_size": 6.7}}}, {"quantity": "the mean over a film of the change from the perfect film in the mean energy of the most changed O within 4 Å at charge 0, in eV", "methods_and_checks": ["Plane-wave PAW DFT in VASP 6.6.1, with the potentials In_d, Ga_d_GW, Zn, O and H, at 450 eV, in a periodic amorphous cell of about 72 metal atoms, made self-consistent at the one k-point (¼, ¼, ¼). Each run begins with a rough one in PBEsol, which in a charged cell gives a BRMIX warning, as it starts from neutral atoms. Every run is a single point at a structure that r²SCAN relaxed in our DFT code, in a cell that a learned potential had quenched. A defect's structure is a minimum from a search about one site. It needn't be the lowest there, nor its charge the stable one. The cell has one defect for about 100 O, and a uniform background cancels any charge. Its O are matched to the perfect film's by the least movement, which also names any vacant site, and a distance from the defect is from the nearest of that site and its H. The O K edge is the absorption of X-rays by one O's 1s electron, in the dipole approximation, as the mean of three polarisations. The cell is made self-consistent, without spin, with a whole 1s electron or half of one taken from that O and from the cell, in the meta-GGA r²SCAN or LAK. With that density held, the empty levels are found at four special k-points. A line's energy is its level, plus the cost in total energy of the whole hole in the same functional, plus one constant for each method, which puts crystalline ZnO's highest peak at 537.6 eV, the median of seven published spectra, which span 1.1 eV. Lines are Gaussians, 1 eV wide at half height, and there are no vibrations or excitations of a second electron. Everything is for 528 to 548 eV. The edge is where the cross-section first reaches 0.25 Mb, the mean energy is weighted by it, and a peak is a maximum that stands out by 3% of the highest. An initial-state shift is the depth of r²SCAN's 1s level with no hole, less the mean in the perfect cell. For that, the levels of the half of the atoms that lie furthest from the defect are aligned with the perfect cell's. The O is the hydroxyl's, or at a vacancy the one within 4 Å whose level the vacancy changes most, up or down. It's compared with the O at the same site of the perfect film. A film's spectrum would be the mean over all its O. In, Ga and Zn count as bonded to O within 2.65, 2.35 and 2.5 Å, and to H within 2.45, 2.2 and 2.25, and H to O within 1.3. At three sites in r²SCAN with a whole hole, a 3×3×3 mesh in place of the four k-points changed the cross-section by 1% on average, and moved the edge and peaks by at most 0.1 eV, though a faint peak can come or go. No larger cell was tried, and no second code has repeated a spectrum. Six measured peaks of crystalline β-Ga₂O₃, In₂O₃ and Mg(OH)₂ were compared with our nearest ones. On the scale that we had fixed beforehand, from the highest peaks of ZnO and MgO, r²SCAN's with a whole hole were 1.0 eV off on average, or 30% of the peaks' spacing, which misses our bar of 15%. That matched different peaks of MgO, so after seeing the spectra we set the scale here on ZnO alone. On it the miss is 0.5 eV (15%) with a whole hole in either functional, which is no fresh test. Half a hole does as well on the oxides, but gives no separate first peak in the hydroxide. The heights weren't checked, and we found no measured spectrum of a film like these or of a defect. Sites with no such form, which can be most of them, give no value. Two sites that lead to one form count once, and a quantity is over those that have it in all its methods. The methods share their atoms, so they can agree on a difference that is only the sample's scatter."], "members": [{"member": "In:Ga:Zn = 1:0:5, cooled at 30 K/ps", "note": "Over 24 values, with a standard error of about 0.05. In 10, the form is shallow in r²SCAN, and may ionise in a larger cell. In 3, the form leaves a lasting rearrangement of the film.", "r²SCAN, whole hole": -0.05, "r²SCAN, half a hole": -0.12, "LAK, whole hole": -0.05}, {"member": "In:Ga:Zn = 0:1:5, cooled at 30 K/ps", "note": "Over 28 values, with a standard error of about 0.03. In 2, the form leaves a lasting rearrangement of the film.", "r²SCAN, whole hole": 0.03, "r²SCAN, half a hole": -0.04, "LAK, whole hole": 0.03}], "agreement": {"margin": 0.07, "all methods": {"on_each_member's_sign": {"agree": 0, "disagree": 0, "too_close_to_tell": 2}, "on_each_pair's_order": {"agree": 1, "disagree": 0}}, "r²SCAN, half a hole against r²SCAN, whole hole": {"on_each_member's_sign": {"agree": 0, "disagree": 0, "too_close_to_tell": 2}, "on_each_pair's_order": {"agree": 1, "disagree": 0}, "mean_difference": -0.07, "mean_absolute_difference_as_percent_of_the_mean_size": null, "mean_absolute_difference_in_changes_between_members_as_percent_of_their_mean_size": 0.0}, "LAK, whole hole against r²SCAN, whole hole": {"on_each_member's_sign": {"agree": 0, "disagree": 0, "too_close_to_tell": 2}, "on_each_pair's_order": {"agree": 1, "disagree": 0}, "mean_difference": 0.0, "mean_absolute_difference_as_percent_of_the_mean_size": null, "mean_absolute_difference_in_changes_between_members_as_percent_of_their_mean_size": 0.0}}}, {"quantity": "the mean over a film of the edge of the most changed O within 4 Å at charge +2, in eV", "methods_and_checks": ["Plane-wave PAW DFT in VASP 6.6.1, with the potentials In_d, Ga_d_GW, Zn, O and H, at 450 eV, in a periodic amorphous cell of about 72 metal atoms, made self-consistent at the one k-point (¼, ¼, ¼). Each run begins with a rough one in PBEsol, which in a charged cell gives a BRMIX warning, as it starts from neutral atoms. Every run is a single point at a structure that r²SCAN relaxed in our DFT code, in a cell that a learned potential had quenched. A defect's structure is a minimum from a search about one site. It needn't be the lowest there, nor its charge the stable one. The cell has one defect for about 100 O, and a uniform background cancels any charge. Its O are matched to the perfect film's by the least movement, which also names any vacant site, and a distance from the defect is from the nearest of that site and its H. The O K edge is the absorption of X-rays by one O's 1s electron, in the dipole approximation, as the mean of three polarisations. The cell is made self-consistent, without spin, with a whole 1s electron or half of one taken from that O and from the cell, in the meta-GGA r²SCAN or LAK. With that density held, the empty levels are found at four special k-points. A line's energy is its level, plus the cost in total energy of the whole hole in the same functional, plus one constant for each method, which puts crystalline ZnO's highest peak at 537.6 eV, the median of seven published spectra, which span 1.1 eV. Lines are Gaussians, 1 eV wide at half height, and there are no vibrations or excitations of a second electron. Everything is for 528 to 548 eV. The edge is where the cross-section first reaches 0.25 Mb, the mean energy is weighted by it, and a peak is a maximum that stands out by 3% of the highest. An initial-state shift is the depth of r²SCAN's 1s level with no hole, less the mean in the perfect cell. For that, the levels of the half of the atoms that lie furthest from the defect are aligned with the perfect cell's. The O is the hydroxyl's, or at a vacancy the one within 4 Å whose level the vacancy changes most, up or down. It's compared with the O at the same site of the perfect film. A film's spectrum would be the mean over all its O. In, Ga and Zn count as bonded to O within 2.65, 2.35 and 2.5 Å, and to H within 2.45, 2.2 and 2.25, and H to O within 1.3. At three sites in r²SCAN with a whole hole, a 3×3×3 mesh in place of the four k-points changed the cross-section by 1% on average, and moved the edge and peaks by at most 0.1 eV, though a faint peak can come or go. No larger cell was tried, and no second code has repeated a spectrum. Six measured peaks of crystalline β-Ga₂O₃, In₂O₃ and Mg(OH)₂ were compared with our nearest ones. On the scale that we had fixed beforehand, from the highest peaks of ZnO and MgO, r²SCAN's with a whole hole were 1.0 eV off on average, or 30% of the peaks' spacing, which misses our bar of 15%. That matched different peaks of MgO, so after seeing the spectra we set the scale here on ZnO alone. On it the miss is 0.5 eV (15%) with a whole hole in either functional, which is no fresh test. Half a hole does as well on the oxides, but gives no separate first peak in the hydroxide. The heights weren't checked, and we found no measured spectrum of a film like these or of a defect. Sites with no such form, which can be most of them, give no value. Two sites that lead to one form count once, and a quantity is over those that have it in all its methods. The methods share their atoms, so they can agree on a difference that is only the sample's scatter."], "members": [{"member": "In:Ga:Zn = 1:0:5, cooled at 30 K/ps", "note": "Over 25 values, with a standard error of about 0.09. In 9, the form leaves a lasting rearrangement of the film. In 2, the form lies over another that a wider search found at its site. In 1, the form relaxes to another structure in HSE06.", "r²SCAN, whole hole": 531.74, "r²SCAN, half a hole": 531.49, "LAK, whole hole": 531.64}, {"member": "In:Ga:Zn = 0:1:5, cooled at 30 K/ps", "note": "Over 29 values, with a standard error of about 0.08. In 12, the form leaves a lasting rearrangement of the film. In 4, the form lies over another that a wider search found at its site.", "r²SCAN, whole hole": 531.9, "r²SCAN, half a hole": 531.78, "LAK, whole hole": 531.73}], "agreement": {"margin": 0.12, "all methods": {"on_each_member's_sign": {"agree": 2, "disagree": 0}, "on_each_pair's_order": {"agree": 0, "disagree": 0, "too_close_to_tell": 1}}, "r²SCAN, half a hole against r²SCAN, whole hole": {"on_each_member's_sign": {"agree": 2, "disagree": 0}, "on_each_pair's_order": {"agree": 1, "disagree": 0}, "mean_difference": -0.185, "mean_absolute_difference_as_percent_of_the_mean_size": 0.0, "mean_absolute_difference_in_changes_between_members_as_percent_of_their_mean_size": 81.3}, "LAK, whole hole against r²SCAN, whole hole": {"on_each_member's_sign": {"agree": 2, "disagree": 0}, "on_each_pair's_order": {"agree": 0, "disagree": 0, "too_close_to_tell": 1}, "mean_difference": -0.135, "mean_absolute_difference_as_percent_of_the_mean_size": 0.0, "mean_absolute_difference_in_changes_between_members_as_percent_of_their_mean_size": 43.7}}}, {"quantity": "the mean over a film of the edge of the most changed O within 4 Å at charge 0, in eV", "methods_and_checks": ["Plane-wave PAW DFT in VASP 6.6.1, with the potentials In_d, Ga_d_GW, Zn, O and H, at 450 eV, in a periodic amorphous cell of about 72 metal atoms, made self-consistent at the one k-point (¼, ¼, ¼). Each run begins with a rough one in PBEsol, which in a charged cell gives a BRMIX warning, as it starts from neutral atoms. Every run is a single point at a structure that r²SCAN relaxed in our DFT code, in a cell that a learned potential had quenched. A defect's structure is a minimum from a search about one site. It needn't be the lowest there, nor its charge the stable one. The cell has one defect for about 100 O, and a uniform background cancels any charge. Its O are matched to the perfect film's by the least movement, which also names any vacant site, and a distance from the defect is from the nearest of that site and its H. The O K edge is the absorption of X-rays by one O's 1s electron, in the dipole approximation, as the mean of three polarisations. The cell is made self-consistent, without spin, with a whole 1s electron or half of one taken from that O and from the cell, in the meta-GGA r²SCAN or LAK. With that density held, the empty levels are found at four special k-points. A line's energy is its level, plus the cost in total energy of the whole hole in the same functional, plus one constant for each method, which puts crystalline ZnO's highest peak at 537.6 eV, the median of seven published spectra, which span 1.1 eV. Lines are Gaussians, 1 eV wide at half height, and there are no vibrations or excitations of a second electron. Everything is for 528 to 548 eV. The edge is where the cross-section first reaches 0.25 Mb, the mean energy is weighted by it, and a peak is a maximum that stands out by 3% of the highest. An initial-state shift is the depth of r²SCAN's 1s level with no hole, less the mean in the perfect cell. For that, the levels of the half of the atoms that lie furthest from the defect are aligned with the perfect cell's. The O is the hydroxyl's, or at a vacancy the one within 4 Å whose level the vacancy changes most, up or down. It's compared with the O at the same site of the perfect film. A film's spectrum would be the mean over all its O. In, Ga and Zn count as bonded to O within 2.65, 2.35 and 2.5 Å, and to H within 2.45, 2.2 and 2.25, and H to O within 1.3. At three sites in r²SCAN with a whole hole, a 3×3×3 mesh in place of the four k-points changed the cross-section by 1% on average, and moved the edge and peaks by at most 0.1 eV, though a faint peak can come or go. No larger cell was tried, and no second code has repeated a spectrum. Six measured peaks of crystalline β-Ga₂O₃, In₂O₃ and Mg(OH)₂ were compared with our nearest ones. On the scale that we had fixed beforehand, from the highest peaks of ZnO and MgO, r²SCAN's with a whole hole were 1.0 eV off on average, or 30% of the peaks' spacing, which misses our bar of 15%. That matched different peaks of MgO, so after seeing the spectra we set the scale here on ZnO alone. On it the miss is 0.5 eV (15%) with a whole hole in either functional, which is no fresh test. Half a hole does as well on the oxides, but gives no separate first peak in the hydroxide. The heights weren't checked, and we found no measured spectrum of a film like these or of a defect. Sites with no such form, which can be most of them, give no value. Two sites that lead to one form count once, and a quantity is over those that have it in all its methods. The methods share their atoms, so they can agree on a difference that is only the sample's scatter."], "members": [{"member": "In:Ga:Zn = 1:0:5, cooled at 30 K/ps", "note": "Over 24 values, with a standard error of about 0.09. In 10, the form is shallow in r²SCAN, and may ionise in a larger cell. In 3, the form leaves a lasting rearrangement of the film.", "r²SCAN, whole hole": 531.57, "r²SCAN, half a hole": 531.27, "LAK, whole hole": 531.49}, {"member": "In:Ga:Zn = 0:1:5, cooled at 30 K/ps", "note": "Over 28 values, with a standard error of about 0.08. In 2, the form leaves a lasting rearrangement of the film.", "r²SCAN, whole hole": 531.9, "r²SCAN, half a hole": 531.73, "LAK, whole hole": 531.8}], "agreement": {"margin": 0.13, "all methods": {"on_each_member's_sign": {"agree": 2, "disagree": 0}, "on_each_pair's_order": {"agree": 1, "disagree": 0}}, "r²SCAN, half a hole against r²SCAN, whole hole": {"on_each_member's_sign": {"agree": 2, "disagree": 0}, "on_each_pair's_order": {"agree": 1, "disagree": 0}, "mean_difference": -0.235, "mean_absolute_difference_as_percent_of_the_mean_size": 0.0, "mean_absolute_difference_in_changes_between_members_as_percent_of_their_mean_size": 39.4}, "LAK, whole hole against r²SCAN, whole hole": {"on_each_member's_sign": {"agree": 2, "disagree": 0}, "on_each_pair's_order": {"agree": 1, "disagree": 0}, "mean_difference": -0.09, "mean_absolute_difference_as_percent_of_the_mean_size": 0.0, "mean_absolute_difference_in_changes_between_members_as_percent_of_their_mean_size": 6.1}}}, {"quantity": "the mean over a film of the mean energy of the most changed O within 4 Å at charge +2, in eV", "methods_and_checks": ["Plane-wave PAW DFT in VASP 6.6.1, with the potentials In_d, Ga_d_GW, Zn, O and H, at 450 eV, in a periodic amorphous cell of about 72 metal atoms, made self-consistent at the one k-point (¼, ¼, ¼). Each run begins with a rough one in PBEsol, which in a charged cell gives a BRMIX warning, as it starts from neutral atoms. Every run is a single point at a structure that r²SCAN relaxed in our DFT code, in a cell that a learned potential had quenched. A defect's structure is a minimum from a search about one site. It needn't be the lowest there, nor its charge the stable one. The cell has one defect for about 100 O, and a uniform background cancels any charge. Its O are matched to the perfect film's by the least movement, which also names any vacant site, and a distance from the defect is from the nearest of that site and its H. The O K edge is the absorption of X-rays by one O's 1s electron, in the dipole approximation, as the mean of three polarisations. The cell is made self-consistent, without spin, with a whole 1s electron or half of one taken from that O and from the cell, in the meta-GGA r²SCAN or LAK. With that density held, the empty levels are found at four special k-points. A line's energy is its level, plus the cost in total energy of the whole hole in the same functional, plus one constant for each method, which puts crystalline ZnO's highest peak at 537.6 eV, the median of seven published spectra, which span 1.1 eV. Lines are Gaussians, 1 eV wide at half height, and there are no vibrations or excitations of a second electron. Everything is for 528 to 548 eV. The edge is where the cross-section first reaches 0.25 Mb, the mean energy is weighted by it, and a peak is a maximum that stands out by 3% of the highest. An initial-state shift is the depth of r²SCAN's 1s level with no hole, less the mean in the perfect cell. For that, the levels of the half of the atoms that lie furthest from the defect are aligned with the perfect cell's. The O is the hydroxyl's, or at a vacancy the one within 4 Å whose level the vacancy changes most, up or down. It's compared with the O at the same site of the perfect film. A film's spectrum would be the mean over all its O. In, Ga and Zn count as bonded to O within 2.65, 2.35 and 2.5 Å, and to H within 2.45, 2.2 and 2.25, and H to O within 1.3. At three sites in r²SCAN with a whole hole, a 3×3×3 mesh in place of the four k-points changed the cross-section by 1% on average, and moved the edge and peaks by at most 0.1 eV, though a faint peak can come or go. No larger cell was tried, and no second code has repeated a spectrum. Six measured peaks of crystalline β-Ga₂O₃, In₂O₃ and Mg(OH)₂ were compared with our nearest ones. On the scale that we had fixed beforehand, from the highest peaks of ZnO and MgO, r²SCAN's with a whole hole were 1.0 eV off on average, or 30% of the peaks' spacing, which misses our bar of 15%. That matched different peaks of MgO, so after seeing the spectra we set the scale here on ZnO alone. On it the miss is 0.5 eV (15%) with a whole hole in either functional, which is no fresh test. Half a hole does as well on the oxides, but gives no separate first peak in the hydroxide. The heights weren't checked, and we found no measured spectrum of a film like these or of a defect. Sites with no such form, which can be most of them, give no value. Two sites that lead to one form count once, and a quantity is over those that have it in all its methods. The methods share their atoms, so they can agree on a difference that is only the sample's scatter."], "members": [{"member": "In:Ga:Zn = 1:0:5, cooled at 30 K/ps", "note": "Over 25 values, with a standard error of about 0.05. In 9, the form leaves a lasting rearrangement of the film. In 2, the form lies over another that a wider search found at its site. In 1, the form relaxes to another structure in HSE06.", "r²SCAN, whole hole": 538.5, "r²SCAN, half a hole": 538.65, "LAK, whole hole": 538.44}, {"member": "In:Ga:Zn = 0:1:5, cooled at 30 K/ps", "note": "Over 29 values, with a standard error of about 0.03. In 12, the form leaves a lasting rearrangement of the film. In 4, the form lies over another that a wider search found at its site.", "r²SCAN, whole hole": 538.66, "r²SCAN, half a hole": 538.9, "LAK, whole hole": 538.59}], "agreement": {"margin": 0.07, "all methods": {"on_each_member's_sign": {"agree": 2, "disagree": 0}, "on_each_pair's_order": {"agree": 1, "disagree": 0}}, "r²SCAN, half a hole against r²SCAN, whole hole": {"on_each_member's_sign": {"agree": 2, "disagree": 0}, "on_each_pair's_order": {"agree": 1, "disagree": 0}, "mean_difference": 0.195, "mean_absolute_difference_as_percent_of_the_mean_size": 0.0, "mean_absolute_difference_in_changes_between_members_as_percent_of_their_mean_size": 56.3}, "LAK, whole hole against r²SCAN, whole hole": {"on_each_member's_sign": {"agree": 2, "disagree": 0}, "on_each_pair's_order": {"agree": 1, "disagree": 0}, "mean_difference": -0.065, "mean_absolute_difference_as_percent_of_the_mean_size": 0.0, "mean_absolute_difference_in_changes_between_members_as_percent_of_their_mean_size": 6.2}}}, {"quantity": "the mean over a film of the mean energy of the most changed O within 4 Å at charge 0, in eV", "methods_and_checks": ["Plane-wave PAW DFT in VASP 6.6.1, with the potentials In_d, Ga_d_GW, Zn, O and H, at 450 eV, in a periodic amorphous cell of about 72 metal atoms, made self-consistent at the one k-point (¼, ¼, ¼). Each run begins with a rough one in PBEsol, which in a charged cell gives a BRMIX warning, as it starts from neutral atoms. Every run is a single point at a structure that r²SCAN relaxed in our DFT code, in a cell that a learned potential had quenched. A defect's structure is a minimum from a search about one site. It needn't be the lowest there, nor its charge the stable one. The cell has one defect for about 100 O, and a uniform background cancels any charge. Its O are matched to the perfect film's by the least movement, which also names any vacant site, and a distance from the defect is from the nearest of that site and its H. The O K edge is the absorption of X-rays by one O's 1s electron, in the dipole approximation, as the mean of three polarisations. The cell is made self-consistent, without spin, with a whole 1s electron or half of one taken from that O and from the cell, in the meta-GGA r²SCAN or LAK. With that density held, the empty levels are found at four special k-points. A line's energy is its level, plus the cost in total energy of the whole hole in the same functional, plus one constant for each method, which puts crystalline ZnO's highest peak at 537.6 eV, the median of seven published spectra, which span 1.1 eV. Lines are Gaussians, 1 eV wide at half height, and there are no vibrations or excitations of a second electron. Everything is for 528 to 548 eV. The edge is where the cross-section first reaches 0.25 Mb, the mean energy is weighted by it, and a peak is a maximum that stands out by 3% of the highest. An initial-state shift is the depth of r²SCAN's 1s level with no hole, less the mean in the perfect cell. For that, the levels of the half of the atoms that lie furthest from the defect are aligned with the perfect cell's. The O is the hydroxyl's, or at a vacancy the one within 4 Å whose level the vacancy changes most, up or down. It's compared with the O at the same site of the perfect film. A film's spectrum would be the mean over all its O. In, Ga and Zn count as bonded to O within 2.65, 2.35 and 2.5 Å, and to H within 2.45, 2.2 and 2.25, and H to O within 1.3. At three sites in r²SCAN with a whole hole, a 3×3×3 mesh in place of the four k-points changed the cross-section by 1% on average, and moved the edge and peaks by at most 0.1 eV, though a faint peak can come or go. No larger cell was tried, and no second code has repeated a spectrum. Six measured peaks of crystalline β-Ga₂O₃, In₂O₃ and Mg(OH)₂ were compared with our nearest ones. On the scale that we had fixed beforehand, from the highest peaks of ZnO and MgO, r²SCAN's with a whole hole were 1.0 eV off on average, or 30% of the peaks' spacing, which misses our bar of 15%. That matched different peaks of MgO, so after seeing the spectra we set the scale here on ZnO alone. On it the miss is 0.5 eV (15%) with a whole hole in either functional, which is no fresh test. Half a hole does as well on the oxides, but gives no separate first peak in the hydroxide. The heights weren't checked, and we found no measured spectrum of a film like these or of a defect. Sites with no such form, which can be most of them, give no value. Two sites that lead to one form count once, and a quantity is over those that have it in all its methods. The methods share their atoms, so they can agree on a difference that is only the sample's scatter."], "members": [{"member": "In:Ga:Zn = 1:0:5, cooled at 30 K/ps", "note": "Over 24 values, with a standard error of about 0.05. In 10, the form is shallow in r²SCAN, and may ionise in a larger cell. In 3, the form leaves a lasting rearrangement of the film.", "r²SCAN, whole hole": 538.48, "r²SCAN, half a hole": 538.59, "LAK, whole hole": 538.43}, {"member": "In:Ga:Zn = 0:1:5, cooled at 30 K/ps", "note": "Over 28 values, with a standard error of about 0.03. In 2, the form leaves a lasting rearrangement of the film.", "r²SCAN, whole hole": 538.71, "r²SCAN, half a hole": 538.93, "LAK, whole hole": 538.65}], "agreement": {"margin": 0.07, "all methods": {"on_each_member's_sign": {"agree": 2, "disagree": 0}, "on_each_pair's_order": {"agree": 1, "disagree": 0}}, "r²SCAN, half a hole against r²SCAN, whole hole": {"on_each_member's_sign": {"agree": 2, "disagree": 0}, "on_each_pair's_order": {"agree": 1, "disagree": 0}, "mean_difference": 0.165, "mean_absolute_difference_as_percent_of_the_mean_size": 0.0, "mean_absolute_difference_in_changes_between_members_as_percent_of_their_mean_size": 47.8}, "LAK, whole hole against r²SCAN, whole hole": {"on_each_member's_sign": {"agree": 2, "disagree": 0}, "on_each_pair's_order": {"agree": 1, "disagree": 0}, "mean_difference": -0.055, "mean_absolute_difference_as_percent_of_the_mean_size": 0.0, "mean_absolute_difference_in_changes_between_members_as_percent_of_their_mean_size": 4.3}}}]}